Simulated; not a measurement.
{"formula": "Ca6P2NS", "space_group": "P2_1/c", "property": "relaxed structure and formation energy", "method": {"name": "r²SCAN", "program": "dft", "known_error": "On compounds other than oxides and halides in our tests, it missed measured formation enthalpies by 0.06 eV per atom and volumes by 1.6% on average. Its competing phases and elements may have used any of our builds. Put on one zero, their energies agreed within 0.13 meV per atom in nine of ten, but about one magnetic run in fifty ended in another state."}, "notes": ["A learned potential took the relaxation's first steps, and DFT finished it. No distortion of lower symmetry was looked for, except any that an order of spins or orbitals brings, so the crystal may be unstable against one.", "The hull is built from a list of measured and predicted phases of these elements, in the same method. Most of those were relaxed by a learned potential and then loosely by DFT, which in a few left the potential's cell as it was.", "A label such as Ca1 counts that element's sites, in the structure's order.", "Our list of phases has no other structure of this formula, so none was compared."], "caution": "Some of these results are doubtful; see the notes after them.", "values": {"formation_energy_eV_per_atom": -1.362, "energy_above_hull_meV_per_atom": 91, "cohesive_energy_eV_per_atom": 4.06, "band_gap_eV": 0.0, "states_at_fermi_level_per_eV_per_atom": 0.16, "unenhanced_sommerfeld_coefficient_mJ_per_K2_per_mol_of_atoms": 0.37, "density_g_per_cm3": 2.46, "volume_Å3_per_atom": 23.54, "magnetic_order": "ferromagnetic", "kind_of_order_is_decided_in_this_method": false, "net_moment_μB_per_formula_unit": 1.0, "dimensions_of_bonding": 3, "is_polar": false, "nearest_neighbours_Å": {"Ca–N": 2.41, "Ca–S": 2.73, "Ca–P": 2.88}, "neighbours": {"Ca1": "1 N at 2.41 Å, 1 S at 2.73 Å and 2 P at 2.88 and 2.92 Å [CaNSP₂, with angles of 87 to 139°]", "Ca2": "1 N at 2.50 Å, 1 S at 2.76 Å, 3 P (1 at 2.97, 1 at 3.04 and 1 at 3.43 Å) and 5 Ca at 3.38 to 3.62 Å", "Ca3": "1 N at 2.43 Å, 1 S at 2.82 Å, 3 P (1 at 2.89, 1 at 3.04 and 1 at 3.44 Å) and 5 Ca at 3.38 to 3.62 Å", "P": "8 Ca (6 at 2.88 to 3.04 and 2 at 3.43 to 3.44 Å)", "N": "6 Ca (2 at 2.41, 2 at 2.43 and 2 at 2.50 Å)", "S": "6 Ca (2 at 2.73, 2 at 2.76 and 2 at 2.82 Å)"}, "lowest_mixture_of_other_formulas": [{"formula": "Ca3PN", "space_group": "Pnma", "share_of_atoms": 0.5, "formation_energy_eV_per_atom": -1.247, "structure_is_by_analogy": true}, {"formula": "Ca5P3", "space_group": "P6_3/mcm", "share_of_atoms": 0.267, "formation_energy_eV_per_atom": -1.267, "structure_is_by_analogy": true}, {"formula": "CaS", "space_group": "Fm-3m", "share_of_atoms": 0.2, "formation_energy_eV_per_atom": -2.461, "structure_is_from": "the Materials Project"}, {"formula": "Ca", "share_of_atoms": 0.033}], "energy_above_that_mixture_meV_per_atom": 91}, "structure": {"cell": {"a": 6.629, "b": 7.381, "c": 11.658, "beta": 124.38}, "sites": [["Ca", "4e", 0.1069, 0.0479, 0.2323], ["Ca", "4e", 0.232, 0.7093, 0.0645], ["Ca", "4e", 0.3595, 0.1731, 0.0613], ["P", "4e", 0.2861, 0.0909, 0.7491], ["N", "2a", 0, 0, 0], ["S", "2d", 0.5, 0, 0.5]], "relaxed_in": "r²SCAN", "before_relaxation": {"source": "a calculated one from the Alexandria database", "space_group": "P2_1/c", "cell": {"a": 6.653, "b": 7.393, "c": 11.724, "beta": 124.33}, "sites": [["Ca", "4e", 0.1062, 0.0481, 0.2324], ["Ca", "4e", 0.2325, 0.7087, 0.0652], ["Ca", "4e", 0.3599, 0.173, 0.0618], ["P", "4e", 0.2856, 0.0907, 0.7491], ["N", "2a", 0, 0, 0], ["S", "2d", 0.5, 0, 0.5]]}}, "notes_on_the_results": {"notes": ["The states at the Fermi level are averaged over about 0.1 eV. Its bands overlap so little that this average may be what gives it most of them, so they and the Sommerfeld coefficient are only rough.", "A rougher run with slight opposed spins ended close enough in energy to parallel spins that those may not be the lowest, so the kind of order isn't decided.", "Through its 2 P, 1 N and 1 S, Ca1 shares edges with 6 Ca, and corners with 12 Ca (Ca–N/S/P–Ca 89 to 180°). Through their 3 P, 1 N and 1 S, Ca2 and Ca3 each share edges with 9 Ca, and corners with 13 Ca (Ca–N/P/S–Ca 93 to 180°).", "The formation energy is relative to fcc Ca, black P (measured enthalpies usually start from red P or else from white P, which lies higher), N₂ molecules and orthorhombic S₈.", "DFT often gives a metal weak moments that the real one lacks, so this one's may not be real.", "It has no gap, as the valence and conduction bands overlap, by at least 0.17 eV.", "Its bands, in r²SCAN, touch or overlap only slightly, and that functional can close a real gap."]}, "run_times": {"relaxation_and_ground_state": ["The learned potential PET-MAD, first guess at the structure, which DFT may not use (20 atoms): 14 s on 4 vCPUs (AMD EPYC).", "r²SCAN single point (20 atoms, 24 k-points, spin-polarised): 16 s on 4 vCPUs (AMD EPYC).", "r²SCAN single point, 12 runs (20 atoms): from 4 s (72 k-points, light settings) to 53 s (200 k-points, spin-polarised) on 16 vCPUs, summing to 5.0 min.", "r²SCAN relaxation, 3 runs (20 atoms, 5 steps): from 20 s (90 k-points) to 97 s (90 k-points, spin-polarised) on 16 vCPUs, summing to 2.5 min.", "r²SCAN single point with band energies, 4 runs (20 atoms, 200 k-points, spin-polarised): from 50 s (bands at 162 k-points) to 81 s (bands at 25 k-points) on 16 vCPUs, summing to 4.5 min.", "Together these used 3.2 vCPU-hours."]}}